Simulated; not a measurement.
{"formula": "Ca3Au8Sn3", "space_group": "C2/m", "property": "Mössbauer parameters", "of": {"nucleus": "119Sn"}, "method": {"name": "r²SCAN", "program": "dft", "known_error": "In our tests its isomer shifts missed 27 measured ones by 0.12 mm/s on average, and its splittings were typically a quarter off, and too large for tin(II)."}, "notes": ["The parameters are for atoms at rest. Velocities are for the γ ray of 23.87 keV. The splitting has the sign of eQVzz, for the excited level's tabulated quadrupole moment Q of −132 mb (Stone, IAEA, INDC(NDS)-0833, 2021). A site's number counts its element's sites in the structure's order.", "The isomer shift is against CaSnO₃ or SnO₂, from the density at the nucleus by a straight line that is fitted to the measured shifts of 27 sites. How well it ranks similar crystals hasn't been tested.", "Spin–orbit coupling is left out, which can move the gradients at and beside Au and Sn. In our tests it moved some heavy elements' by next to nothing, and Bi's in Bi₂Se₃ by over half."], "caution": "The crystal's structure or ground state is in some doubt; see the notes after the results.", "values": {"sites": {"Sn1": {"isomer_shift_mm_per_s": 1.84, "quadrupole_splitting_mm_per_s": 0.59, "Vzz_1e21_V_per_m2": -7.11, "asymmetry": 0.01, "Vzz_axis": "at 29° to its shortest bond (to Au)"}, "Sn2": {"isomer_shift_mm_per_s": 1.89, "quadrupole_splitting_mm_per_s": -0.68, "Vzz_1e21_V_per_m2": 8.07, "asymmetry": 0.28, "Vzz_axis": "at 57° to its shortest bond (to Au)"}}, "mean_isomer_shift_mm_per_s": 1.87}, "structure": {"cell": {"a": 16.738, "b": 4.661, "c": 9.642, "beta": 124.63}, "sites": [["Ca", "2a", 0, 0, 0], ["Ca", "4i", 0.2989, 0, 0.27], ["Au", "4i", 0.1295, 0, 0.8546], ["Au", "4i", 0.1349, 0, 0.4188], ["Au", "4i", 0.3423, 0, 0.9714], ["Au", "4i", 0.4981, 0, 0.681], ["Sn", "2c", 0, 0, 0.5], ["Sn", "4i", 0.3304, 0, 0.6854]], "relaxed_in": "r²SCAN", "starting_structure": "a calculated one from the Alexandria database"}, "ground_state": {"method": "r²SCAN", "program": "dft", "energy_above_hull_meV_per_atom": 13, "magnetic_order": "none"}, "notes_on_the_results": {"notes": ["At Sn1, a coarser mesh of k-points changes the quadrupole splitting by 0.04 mm/s.", "By Löwdin's projections, Sn1's valence shell holds 1.57 s and 3.14 p electrons, of which the p orbital along the axis of Vzz holds 1.10 electrons, and the two across it 1.02 each on average; Sn2's valence shell holds 1.55 s and 3.14 p electrons, of which the p orbital along the axis of Vzz holds 0.98 electrons, and the two across it 1.08 each on average. These counts move charge from anions to cations, so they compare only between sites with like neighbours, and to about 0.03 electron. In our tests an imbalance of under 0.2 electron followed the gradient poorly. In a few test crystals an s electron was worth about +3.6 mm/s of shift, and a p electron −0.4.", "The remaining notes are on the crystal's structure and ground state.", "Another structure of this formula, one built by analogy with a form of Sr₃Au₈Sn₃, in space group Pnnm, lies 7 meV per atom below the crystal."]}, "run_times": {"this_property": ["r²SCAN single point with electric field gradients, 2 runs (14 atoms): 15 s (288 k-points) and 29 s (675 k-points) on 16 vCPUs (AMD EPYC).", "r²SCAN single point (14 atoms, 288 k-points): 30 s on 16 vCPUs (AMD EPYC).", "Together these used 20 vCPU-minutes."]}}